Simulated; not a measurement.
{"property": "XPS core-level shifts at a defect", "host": "zinc-blende GaAs", "formula": "GaAs", "space_group": "F-43m", "defect": "W on a site of Ga", "symbol": "W_Ga(-1)", "charge": -1, "series": ["Core-level shifts of W in zinc-blende GaAs", "Core-level shifts of the host's atoms around a guest on a site of Ga in zinc-blende GaAs"], "method": "Every value is calculated by DFT, and not measured, in the plane-wave PAW program VASP 6.6.1. The cell has 216 sites, on a lattice from r²SCAN in our DFT code, with one mean-value k-point, a cutoff of 410 eV, a finer grid for the density than usual and the PAW files As_GW, Ga_GW and W_sv. The Ga that gets a hole has Ga_d_GW instead, whose d shell is in the valence, both with the hole and without, but not in the relaxation or the table of atoms. The start is the lowest state of this charge in an earlier search of many sites, shapes and spins, in r²SCAN and HSE06. Its relaxation is in the meta-GGA r²SCAN, as a closed shell. That state's bonds, charges and core levels are used to choose at most three atoms, within 5.5 Å of the defect. On that structure, r²SCAN, the screened hybrid HSE06 and the GGA PBEsol give each one's binding energy as the difference of two total energies (ΔSCF), without and with a whole core hole. Its electron leaves the cell, the valence electrons relax, and the atoms and the other core electrons are held. The hole has no spin, and there is no spin–orbit coupling. Such an energy holds a constant of the PAW file, so only its shift is given, from a reference in the same supercell. Our own code aligns each cell with the perfect one by its far atoms' core levels, and takes out the potential of a charged defect's images, as Kumagai and Oba's point charges (Phys. Rev. B 89, 195205) in the crystal's calculated static permittivity. Bader charges are from critic2, with the smooth valence density summed in the whole density's basins, so they can differ from all-electron ones. The warm-ups start from neutral atoms' density, which in a charged cell draws a harmless warning from VASP's mixer (BRMIX).", "definitions": "A positive shift is to a higher binding energy. It's that between two peaks of one sample, with one Fermi level, in the limit of few defects. A defect that moves the Fermi level also moves all the peaks together, which isn't counted. A charged defect's own potential is counted, with no screening by free carriers or by a nearby defect of the other sign. The initial-state part is from the Kohn–Sham core level in the ground state, and the screening part is the rest, which is negative where the electrons screen the hole better than at the reference. The final state is the one that an SCF with a closed shell reached, and there are no satellites, widths or intensities. Few atoms lie beside a dilute defect, so a shift doesn't show that its peak could be seen. A small v is a vacancy.", "lab_check": "This method missed its lab check, whose mark was a mean miss of 25%. On 36 shifts of a host's atom with one or two known bonds changed, r²SCAN's mean miss was 0.63 eV, or 56% of the measured shifts' mean size (59% in HSE06 and 52% in PBEsol). Of the 34 that were measured at 0.3 eV or more, it gave 33 the right sign and 1 almost no shift, but it gave the smaller shift of Si–H in silicon the wrong sign. All are lines of O, C, Si, Ge or As, so no metal's line was checked, and none was measured at a lone defect in a bulk crystal. They are of the same bond at a surface, at an interface or in a film, where its strain, screening and charge differ. Our shift was too large in 13 of the 14 where our defect was charged (mostly O–H), and too small in 15 of the 22 where it was neutral. On 6 shifts between two forms of a guest, mostly in heavily doped or implanted samples, r²SCAN's mean miss was 2.55 eV (89%), with every sign right. Most of that miss is from two shifts in SiO₂ between forms of opposite charge, which it made about 2.5 times too large.", "known_error": "In our tests in r²SCAN, a cell about twice as large moved 35 shifts at 16 charged defects by a mean 0.02 eV (1.5% of their mean size) and at most 0.08, and 12 shifts at 6 neutral ones by a mean 0.04 eV (6%) and at most 0.15, at a deep defect in silicon. A cutoff of 600 eV with harder PAW files for the light elements moved 20 shifts by a mean 0.01 eV (0.7%). Like atoms' core levels in the perfect cells differ by up to 0.04 eV, and mostly by under 0.01, so a shift of under 0.1 eV means little. Searching 47 defects again, with three times the random moves, found a state that was over 0.1 eV lower at 5 of their 154 stable charges (3%), all in oxides.", "notes": ["With one k-point, atoms that should be alike beside a deep defect in silicon can differ in their places and shifts, and the most shifted of them is the one given. This host's narrow gap probably gives it the same error.", "This PAW file for As freezes the shallow 3d shell that holds the hole, which can put its shifts off, above all beside O or F. "], "lines": [{"line": "W 4f", "atom": "W1", "which": "the defect's own W", "neighbours_in_r²SCAN": "4 As at 2.42 to 2.43 Å", "Bader_charge_in_r²SCAN_e": 0.7, "against": "the line of W_i(0) in the same crystal", "note": "With the hole the far atoms feel only part of the charge that they do of a hole in the perfect crystal (68% in PBEsol). So some charge may have fallen towards that hole, or another final state may lie close by, and this shift is less sure.", "shift_eV": {"r²SCAN": -0.32, "HSE06": -0.31, "PBEsol": -0.37}, "agreement_between_methods": "The three methods agree on the sign. They span 0.06 eV, or 18% of their mean size.", "parts_in_r²SCAN_eV": {"initial_state": -0.33, "screening": 0.01}, "alignment_and_images_included_in_r²SCAN_eV": -0.21, "reference_sites_in_r²SCAN": [{"neighbours": "4 Ga at 2.56 to 2.57 Å and 6 As at 2.85 to 2.86 Å", "Bader_charge_e": 0.4}]}, {"line": "As 3d", "atom": "As5", "which": "the As whose bonds the defect changes most, or one of several such, which is on or near a site of its own, 2.4 Å from the nearest part of the defect", "neighbours_in_r²SCAN": "1 W at 2.43 Å and 3 Ga at 2.46 Å", "Bader_charge_in_r²SCAN_e": -0.67, "against": "the line of As in the perfect crystal", "shift_eV": {"r²SCAN": -0.55, "HSE06": -0.59, "PBEsol": -0.5}, "agreement_between_methods": "The three methods agree on the sign. They span 0.09 eV, or 16% of their mean size.", "parts_in_r²SCAN_eV": {"initial_state": -0.51, "screening": -0.04}, "alignment_and_images_included_in_r²SCAN_eV": -0.16, "reference_sites_in_r²SCAN": [{"neighbours": "4 Ga at 2.45 Å", "Bader_charge_e": -0.67}]}, {"line": "Ga 2p", "atom": "Ga7", "which": "of the Ga at and around the defect, the one with the largest initial-state shift, which is on or near a site of its own, 4.0 Å from the nearest part of the defect", "neighbours_in_r²SCAN": "4 As at 2.45 to 2.46 Å", "Bader_charge_in_r²SCAN_e": 0.64, "against": "the line of Ga in the perfect crystal", "shift_eV": {"r²SCAN": -0.44, "HSE06": -0.43, "PBEsol": -0.43}, "agreement_between_methods": "The three methods agree on the sign. They span 0.01 eV, or 2% of their mean size.", "parts_in_r²SCAN_eV": {"initial_state": -0.32, "screening": -0.12}, "alignment_and_images_included_in_r²SCAN_eV": -0.16, "reference_sites_in_r²SCAN": [{"neighbours": "4 As at 2.45 Å", "Bader_charge_e": 0.67}]}], "structure_in_r²SCAN": {"shape": "One W lies on a 4-fold site of Ga, with 4 As at 2.42 to 2.43 Å.", "largest_force_eV_per_Å": 0.01, "triplet_above_the_closed_shell_at_this_structure_and_k_point_eV": 0.35, "nearest_and_most_shifted_atoms": {"columns": "atom, x, y and z (Å from the defect's middle), Bader charge (e), and initial-state shift (eV; As 3d, Ga 2p and W 4f) from its own site in the perfect crystal, or for one of the defect's own atoms from its reference. The initial-state shifts of Ga are rough here, with the d shell frozen, which has moved them by up to 0.6 eV, or more than their size", "rows": ["W1 0.000 0.000 0.000 +0.70 -0.33", "As2 1.401 1.392 1.401 -0.66 -0.51", "As3 -1.392 -1.401 1.401 -0.66 -0.51", "As4 1.401 -1.401 -1.392 -0.66 -0.51", "As5 -1.404 1.404 -1.403 -0.67 -0.51", "Ga6 0.017 -2.837 -2.829 +0.64 -0.34", "Ga7 2.837 2.829 0.017 +0.64 -0.34", "Ga8 -2.829 -2.837 0.017 +0.64 -0.34", "Ga9 -2.829 -0.016 2.837 +0.64 -0.34", "Ga10 2.837 -0.016 -2.829 +0.64 -0.34", "Ga11 0.017 2.829 2.837 +0.64 -0.34", "Ga12 -0.008 2.834 -2.833 +0.64 -0.32", "Ga13 -2.834 0.008 -2.833 +0.64 -0.32", "Ga14 -2.834 2.834 -0.007 +0.64 -0.32", "Ga15 -0.010 -2.838 2.838 +0.64 -0.32", "Ga16 2.838 0.010 2.838 +0.64 -0.32"]}, "references": {"W_i(0)": "One W lies between the sites, with 4 Ga at 2.56 to 2.57 Å and 6 As at 2.85 to 2.86 Å."}, "primitive_cell_Å": ["2.8340 -2.8341 0.0000", "-2.8340 0.0000 -2.8340", "2.8340 2.8341 0.0000"], "supercell_matrix": [[3, 6, 3], [3, 0, 3], [3, 0, -3]], "nearest_image_Å": 17}, "run_times": ["r²SCAN relaxation in VASP, with core levels and a triplet's single point, 2 runs (216 to 217 atoms): 1,349 to 1,574 s each on 16 vCPUs (Intel Xeon).", "r²SCAN relaxation of the perfect cell in VASP, with core levels (216 atoms): 655 s on 16 vCPUs (AMD EPYC).", "r²SCAN single point in VASP, and its Bader charges in critic2, 3 runs (216 to 217 atoms): 814 to 976 s each on 16 vCPUs (AMD EPYC).", "r²SCAN single points without a core hole and with each, in VASP, from a semilocal warm-up, 5 runs (216 to 217 atoms): 730 to 3,498 s each on 16 vCPUs (AMD EPYC).", "HSE06 single point without a core hole, in VASP, from a semilocal warm-up, 5 runs (216 to 217 atoms): 1,531 to 2,547 s each on 16 vCPUs (AMD EPYC, Intel Xeon).", "HSE06 single point with a core hole, in VASP, from a semilocal warm-up, 6 runs (216 to 217 atoms): 1,545 to 3,157 s each on 16 vCPUs (AMD EPYC, Intel Xeon).", "PBEsol single points without a core hole and with each, in VASP, from a semilocal warm-up, 5 runs (216 to 217 atoms): 564 to 986 s each on 16 vCPUs (AMD EPYC, Intel Xeon).", "PBEsol single point without a core hole, in VASP, from a semilocal warm-up (216 atoms): 140 s on 16 vCPUs (Intel Xeon)."]}